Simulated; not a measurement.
{"formula": "Y2Zr2O5Se2", "space_group": "I4/mmm", "property": "band gap", "method": {"name": "HSE06, without phonons or spin–orbit coupling, but for the values that name the coupling", "program": "dft", "known_error": "In our tests on 150 semiconductors to which it gave 1 to 4 eV, HSE06 missed the measured gap by 0.3 eV on average, and was up to about 1 eV too narrow in ionic ones."}, "notes": ["The change that spin–orbit coupling makes to the gap is from HSE06 made self-consistent with it.", "In our tests on 16 gaps under 4 eV, HSE06 with the coupling was 0.2 eV narrower than measured on average, and it can be 1 eV narrower in an ionic crystal."], "structure": {"cell": {"a": 3.957, "c": 24.482}, "sites": [["Y", "4e", 0, 0, 0.3334], ["Zr", "4e", 0, 0, 0.08], ["O", "2a", 0, 0, 0], ["O", "8g", 0, 0.5, 0.1044], ["Se", "4e", 0, 0, 0.2069]], "relaxed_in": "r²SCAN", "starting_structure": "a calculated one from the Alexandria database"}, "values": {"band_gap_eV": 2.69, "gap_type": "direct", "valence_top_at": "Γ", "conduction_bottom_at": "Γ", "least_direct_gap_eV": 2.69, "band_gap_with_spin_orbit_eV": 2.53, "least_direct_gap_with_spin_orbit_eV": 2.53}, "ground_state": {"method": "r²SCAN", "program": "dft", "energy_above_hull_meV_per_atom": 43, "band_gap_eV": 2.09, "magnetic_order": "none"}, "run_times": {"this_property": ["HSE06 single point with band energies (11 atoms, 49 k-points, bands at 1 k-point): 22 s on 16 vCPUs (AMD EPYC).", "r²SCAN+SOC single point with band energies (11 atoms, 49 k-points, with a search for the band edges over many further k-points): 10 s on 16 vCPUs (AMD EPYC).", "HSE06+SOC single point (11 atoms, 49 k-points): 64 s on 16 vCPUs (AMD EPYC).", "Together these used 26 vCPU-minutes."]}}